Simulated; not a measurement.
{"property": "binding energies and charge levels of a defect pair", "host": "fluorite CaF₂", "formula": "CaF2", "space_group": "Fm-3m", "defect": "O on a site of F next to O on a site of F", "symbol": "O_F–O_F", "method": "The defects' values and the gaps are calculated by DFT, and not measured. The main ones are the hybrid HSE06's, with PBE0's and r²SCAN's beside them where those were obtained. The program is the DFT code (and for some runs version 0.2.0), a plane-wave PAW code, at 420 eV, with one mean-value k-point in each supercell. In every functional the cell is held at r²SCAN's lattice, and the host's sites and the distances between them are r²SCAN's. At each charge r²SCAN relaxed many starts in the small cell (sites, bonds made or broken, spins and random moves), and the best of those in the main cell. HSE06 then relaxed the best few at the charges that might be stable, with further starts where a carrier might settle on one atom. PBE0, whose gap is wider, relaxed HSE06's lowest states again. Charged cells have Kumagai and Oba's correction (Phys. Rev. B 89, 195205), by our own code, with the static permittivity. Band edges are the perfect crystal's in the same functional, a hybrid's from a coarse mesh plus r²SCAN's change to a fine one, and they aren't shifted to the measured gap. As a check of the size, r²SCAN's lowest structures were relaxed again in the large cell. There is no spin–orbit coupling, dispersion term or vibrational energy. Each run's spin is collinear and fixed. Open shells with no net spin were tried only on dangling bonds in a covalent crystal, or where some moments had turned over by themselves. Holes on separate anions were mostly tried only with parallel spins, so their net spin is undecided.", "known_error": "Against 60 measured levels of pairs, most of them in Si and none a deep one in an oxide, this method's HSE06 missed by 0.09 eV on average and by at most 0.42, so close levels or spins may be in the wrong order, and 14 of the 60 came out metastable or at or beyond a band's edge. Against 18 measured binding energies HSE06 missed by 0.21 eV on average and by at most 0.74, nearly always binding too strongly. Other functionals' values weren't checked against measurements. Levels in wide-gap oxides and nitrides are probably less sure, since they move with the share of exact exchange. The large cell moved about 95% of r²SCAN's levels and bindings by 0.09 eV or less, though it tends to move a layered host's further. Searching 61 defects again, with three times the random moves, found a lower state in HSE06 for 5 of them, by 0.2 to 0.5 eV, and at 7 of 183 stable charges.", "definitions": "The two parts are nearest neighbours of their kinds of site, and an interstitial lies beside its partner or on an atom beside it. A binding energy is the separate parts' energy less the pair's, so it's positive where they attract. At a fixed charge the parts share it in the cheapest way that their counted states allow, which may leave a hole (h⁺) or an electron (e⁻) to the crystal. At a given Fermi level each has its own stable charge, and electrons come and go at that level. A neutral defect is the lowest of its neutral state and its charged ones with their carriers given to the crystal, at the band's edge or self-trapped. Each charge has the lowest sites, shape and spin that were found for it, so a level may join states on unlike sites. Levels are thermodynamic. Stable charges, structures and unlabelled values are HSE06's. A level at or just beyond an edge is of a localised state, and may lie inside the real gap, above all where HSE06's is too narrow. Another functional's values are for the same charges, from its own valence band, and may lie outside its own gap. They're left out where no such state was obtained in it, or its lowest isn't counted. A state isn't counted if a carrier has over 30% of its weight spread on the far half of the atoms, so shallow, hydrogen-like levels are missing, and such a donor or acceptor shows as charged across the gap. Nor is one in which the host breaks down at an extreme charge, by joining its anions with more holes than the parts bring or by further atoms leaving their sites, though most that have a milder charge's shape do count, as do most pairs with v_O at +2. Such states weren't searched in full. A state's energy is its cell's less the perfect cell's, with its electrons exchanged at the valence band's top and no reservoir for its atoms. Its nearest atoms are in Å from its middle. An atom's moment is the spin in its share of the cell, which can be a neighbour's dangling bond's. A small v is a vacancy.", "notes_with_values_in_HSE06_unless_they_name_another_method": ["Some of these results are doubtful; see the notes after them."], "band_gap_eV": {"HSE06": 9.45, "PBE0": 10.22, "r2SCAN": 8.03}, "binding_energies": {"at_fixed_charge": [{"reaction": "O_F(+1) + O_F(+1) → O_F–O_F(+2)", "binding_eV": {"HSE06": 3.87, "PBE0": 3.87, "r2SCAN": 3.97, "r2SCAN_in_the_large_cell": 3.93}}, {"reaction": "O_F(0) + O_F(+1) → O_F–O_F(+1)", "binding_eV": {"HSE06": 3.75, "PBE0": 3.74, "r2SCAN": 3.68, "r2SCAN_in_the_large_cell": 3.67}}, {"reaction": "O_F(0) + O_F(0) → O_F–O_F(0)", "binding_eV": {"HSE06": 1.61, "PBE0": 1.59, "r2SCAN": 1.49, "r2SCAN_in_the_large_cell": 1.5}}, {"reaction": "O_F(-1) + O_F(-1) → O_F–O_F(-2)", "binding_eV": {"HSE06": -0.67, "PBE0": -0.68, "r2SCAN": -0.67, "r2SCAN_in_the_large_cell": -0.67}}], "by_fermi_level_in_HSE06": [{"fermi_level": "the host's own trapped hole's", "reaction": "O_F(+2) + O_F(+2) + 2 e⁻ → O_F–O_F(+2)", "binding_eV": {"HSE06": 2.94}}, {"fermi_level": "mid-gap", "reaction": "O_F(-1) + O_F(-1) → O_F–O_F(0) + 2 e⁻", "binding_eV": {"HSE06": 0.54}}, {"fermi_level": "the conduction band's bottom", "reaction": "O_F(-1) + O_F(-1) → O_F–O_F(-2)", "binding_eV": {"HSE06": -0.67}}], "between_neutral_defects_in_HSE06": {"binding_eV": {"HSE06": 1.61}, "with_their_carriers_in_the_crystal": []}, "further_apart_in_r2SCAN": {"charge": -2, "about": "Some pairings beyond nearest neighbours, on the nearest pair's kinds of site, each relaxed once at its spin, with no search. A negative energy means that it's bound more strongly.", "pairings": [{"sites_apart_Å": 3.85, "energy_above_the_nearest_pair_eV": {"r2SCAN": -0.15}}, {"sites_apart_Å": 4.71, "energy_above_the_nearest_pair_eV": {"r2SCAN": -0.31}}, {"sites_apart_Å": 4.71, "energy_above_the_nearest_pair_eV": {"r2SCAN": -0.26}}, {"sites_apart_Å": 4.71, "energy_above_the_nearest_pair_eV": {"r2SCAN": -0.16}}]}}, "stable_charges_in_HSE06": [2, 1, 0, -2], "charge_transition_levels": [{"transition": "(+2/+1)", "above_valence_band_eV": {"HSE06": 2.31, "PBE0": 2.7, "r2SCAN": 1.26, "r2SCAN_in_the_large_cell": 1.22}, "below_conduction_band_in_HSE06_eV": 7.14}, {"transition": "(+1/0)", "above_valence_band_eV": {"HSE06": 4.32, "PBE0": 4.72, "r2SCAN": 3.16, "r2SCAN_in_the_large_cell": 3.14}, "below_conduction_band_in_HSE06_eV": 5.13}, {"transition": "(0/-2)", "above_valence_band_eV": {"HSE06": 5.33, "PBE0": 5.73, "r2SCAN": 4.15, "r2SCAN_in_the_large_cell": 4.15}, "below_conduction_band_in_HSE06_eV": 4.12}], "levels_of_metastable_charges_between": [{"transition": "(0/-1)", "above_valence_band_eV": {"HSE06": 5.45, "r2SCAN": 4.07}, "below_conduction_band_in_HSE06_eV": 4.0}, {"transition": "(-1/-2)", "above_valence_band_eV": {"HSE06": 5.21, "r2SCAN": 4.22}, "below_conduction_band_in_HSE06_eV": 4.24}], "parts_alone": {"O_F": {"stable_charges_in_HSE06": [2, 1, 0, -1], "charge_transition_levels": [{"transition": "(+2/+1)", "above_valence_band_eV": {"HSE06": 0.86, "PBE0": 1.25, "r2SCAN": -0.09, "r2SCAN_in_the_large_cell": -0.06}, "below_conduction_band_in_HSE06_eV": 8.59}, {"transition": "(+1/0)", "above_valence_band_eV": {"HSE06": 2.19, "PBE0": 2.58, "r2SCAN": 0.97, "r2SCAN_in_the_large_cell": 0.96}, "below_conduction_band_in_HSE06_eV": 7.27}, {"transition": "(0/-1)", "above_valence_band_eV": {"HSE06": 4.19, "PBE0": 4.6, "r2SCAN": 3.07, "r2SCAN_in_the_large_cell": 3.07}, "below_conduction_band_in_HSE06_eV": 5.26}]}}, "states": [{"method": "HSE06", "charge": 2, "stable_for_fermi_levels_eV": [0.0, 2.31], "net_spin_μB": 2, "structure": "One O lies between the sites, with 1 O at 1.19 Å, 2 Ca at 2.45 Å and 8 F at 2.76 to 3.05 Å. One O lies 0.42 Å from a 4-fold site of F, with 1 O at 1.19 Å, 5 F at 2.60 to 2.88 Å and 4 Ca at 2.62 to 2.80 Å. A 4-fold site of F is empty, 1.11 Å from the O and 2.30 Å from the O. Those two atoms are 1.19 Å apart. Its largest moments, in μB, are 0.99 on O and 0.92 on O.", "energy_eV": {"HSE06": 481.695}, "of_which_Kumagai_Oba_correction_eV": 0.913, "nearest_atoms": ["O 0.00 0.00 0.03", "O 0.00 0.00 -1.16", "F -0.01 -0.01 3.58", "Ca 1.72 1.73 -0.20", "Ca -1.72 -1.73 -0.21", "Ca -1.45 1.44 2.59", "Ca 1.44 -1.44 2.60", "F -0.08 -2.52 1.16", "F 0.08 2.52 1.16", "F 2.52 0.10 1.18", "F -2.54 -0.10 1.14", "F 0.08 2.56 -1.60", "F -0.08 -2.57 -1.60", "F 2.58 0.10 -1.58", "F -2.57 -0.10 -1.62", "Ca 1.46 -1.46 -3.06", "Ca -1.46 1.45 -3.07", "F 0.01 0.00 -4.05"], "next_state_found": {"method": "HSE06", "higher_by_eV": {"HSE06": 0.23}, "net_spin_μB": 2, "structure": "One O lies between the sites, with 1 O at 1.20 Å, 2 Ca at 2.43 Å and 8 F at 2.85 to 2.99 Å. One O lies between the sites, with 1 O at 1.20 Å, 6 F at 2.44 to 2.95 Å and 4 Ca at 2.71 to 2.99 Å. A 4-fold site of F is empty, 1.38 Å from the O and 1.79 Å from the O. A 4-fold site of F is empty, 1.34 Å from the O and 1.79 Å from the O. The two empty sites are 2.72 Å apart. Those two atoms are 1.20 Å apart. Its largest moments, in μB, are 1.06 on O and 0.84 on O."}}, {"method": "HSE06", "charge": 1, "stable_for_fermi_levels_eV": [2.31, 4.32], "net_spin_μB": 1, "structure": "One O lies 0.75 Å from a 4-fold site of F, with 1 O at 1.31 Å, 4 Ca at 2.31 to 2.95 Å and 4 F at 2.78 Å. One O lies 0.66 Å from a 4-fold site of F, with 1 O at 1.31 Å, 4 Ca at 2.33 to 2.88 Å and 4 F at 2.77 to 2.78 Å. Those two atoms are 1.31 Å apart. Its largest moments, in μB, are 0.49 on O and 0.49 on O.", "energy_eV": {"HSE06": 484.007}, "of_which_Kumagai_Oba_correction_eV": 0.224, "nearest_atoms": ["O 0.00 0.00 0.66", "O 0.00 0.00 -0.66", "Ca 1.58 1.58 0.04", "Ca -1.58 -1.58 0.04", "F 0.04 2.68 -1.34", "F -0.04 -2.69 -1.34", "F 2.69 0.04 -1.32", "F -2.68 -0.04 -1.35", "F -0.04 -2.67 1.43", "F 0.04 2.67 1.43", "F -2.68 -0.04 1.42", "F 2.67 0.04 1.45", "Ca 1.43 -1.42 -2.69", "Ca -1.43 1.43 -2.71", "Ca -1.43 1.43 2.79", "Ca 1.43 -1.43 2.80", "F 0.00 0.00 -3.77", "F 0.00 0.00 3.85"]}, {"method": "HSE06", "charge": 0, "stable_for_fermi_levels_eV": [4.32, 5.33], "net_spin_μB": 0, "structure": "One O lies 0.60 Å from a 4-fold site of F, with 1 O at 1.50 Å, 4 Ca at 2.24 to 2.68 Å and 4 F at 2.84 to 2.85 Å. One O lies 0.62 Å from a 4-fold site of F, with 1 O at 1.50 Å, 4 Ca at 2.23 to 2.70 Å and 4 F at 2.84 to 2.85 Å. Those two atoms are 1.50 Å apart.", "energy_eV": {"HSE06": 488.329}, "of_which_Kumagai_Oba_correction_eV": 0, "nearest_atoms": ["O 0.00 0.75 0.00", "O 0.00 -0.75 0.00", "Ca -1.49 -0.02 1.49", "Ca 1.49 -0.01 -1.49", "Ca -1.37 2.59 -1.37", "Ca 1.37 2.60 1.37", "Ca 1.37 -2.62 1.37", "Ca -1.37 -2.62 -1.37", "F -2.78 1.35 0.04", "F -0.03 1.36 2.78", "F 0.03 1.36 -2.78", "F 2.77 -1.38 -0.04", "F 0.03 -1.39 -2.77", "F 2.78 1.38 -0.03", "F -0.03 -1.39 2.77", "F -2.77 -1.40 0.03", "F 0.00 3.83 0.00", "F 0.00 -3.85 0.00"], "next_state_found": {"method": "HSE06", "higher_by_eV": {"HSE06": 1.42}, "net_spin_μB": 2, "structure": "One O lies 0.30 Å from a 4-fold site of F, with 4 Ca at 2.32 to 2.58 Å, 1 O at 2.35 Å and 5 F at 2.71 to 2.95 Å. One O lies on a 4-fold site of F, with 1 O at 2.35 Å, 4 Ca at 2.36 to 2.39 Å and 5 F at 2.70 to 2.80 Å. Those two atoms are 2.35 Å apart. Its largest moments, in μB, are 1.09 on O and 0.84 on O."}}, {"method": "HSE06", "charge": -1, "stable_for_fermi_levels_eV": null, "net_spin_μB": 1, "structure": "One O lies on a 4-fold site of F, with 4 Ca at 2.27 to 2.32 Å, 1 O at 2.44 Å and 5 F at 2.82 to 2.83 Å. One O lies on a 4-fold site of F, with 4 Ca at 2.27 to 2.32 Å, 1 O at 2.44 Å and 5 F at 2.82 to 2.83 Å. Those two atoms are 2.44 Å apart. Its largest moments, in μB, are 0.50 on O and 0.49 on O.", "energy_eV": {"HSE06": 493.776}, "of_which_Kumagai_Oba_correction_eV": 0.235}, {"method": "HSE06", "charge": -2, "stable_for_fermi_levels_eV": [5.33, 9.45], "net_spin_μB": 0, "structure": "One O lies on a 4-fold site of F, with 4 Ca at 2.16 to 2.23 Å and 1 F at 2.79 Å. One O lies on a 4-fold site of F, with 4 Ca at 2.16 to 2.23 Å and 1 F at 2.79 Å. Those two atoms are 2.89 Å apart.", "energy_eV": {"HSE06": 498.99}, "of_which_Kumagai_Oba_correction_eV": 0.935, "nearest_atoms": ["O 0.00 1.45 0.00", "O 0.00 -1.45 0.00", "Ca 1.27 2.64 1.27", "Ca -1.27 -2.64 -1.27", "Ca 1.28 -2.65 1.28", "Ca -1.28 2.65 -1.28", "Ca -1.20 0.00 1.20", "Ca 1.20 0.00 -1.20", "F 0.00 -4.24 0.00", "F 0.00 4.24 0.00", "F 0.02 -1.37 2.83", "F -0.02 1.37 -2.83", "F 2.84 -1.37 0.02", "F 0.02 1.36 2.83", "F -0.02 -1.36 -2.83", "F -2.84 1.37 -0.02", "F 2.84 1.35 0.01", "F -2.84 -1.35 -0.01"]}, {"method": "HSE06", "charge": -3, "stable_for_fermi_levels_eV": null, "net_spin_μB": 1, "structure": "One O lies on a 4-fold site of F, with 4 Ca at 2.16 to 2.25 Å and 1 F at 2.78 Å. One O lies on a 4-fold site of F, with 4 Ca at 2.15 to 2.22 Å and 2 F at 2.79 Å. Those two atoms are 2.85 Å apart. No atom near it has a moment of 0.1 μB.", "energy_eV": {"HSE06": 509.697}, "of_which_Kumagai_Oba_correction_eV": 1.958}], "search": {"charges_tried": [-4, -3, -2, -1, 0, 1, 2], "r2SCAN_relaxations_in_the_small_cell": 300, "r2SCAN_relaxations_in_the_main_cell": 38, "HSE06_relaxations": 14}, "host_crystal": {"lattice": "relaxed in r²SCAN", "primitive_cell_Å": ["2.7193 -2.7193 0.0000", "-2.7193 0.0000 -2.7193", "2.7193 2.7193 0.0000"], "atoms_Å": ["Ca 0.0000 0.0000 0.0000", "F 1.3596 -1.3596 -1.3596", "F 1.3596 1.3596 -1.3596"], "static_permittivity_in_r2SCAN_xx_yy_zz": [7.2, 7.2, 7.2], "supercells": {"small": {"atoms": 72, "nearest_image_Å": 10.2}, "main": {"atoms": 120, "nearest_image_Å": 12.8, "matrix": [[-4, -3, -1], [-2, 2, 1], [-2, -3, -4]], "k_point": [0.23, -0.23, 0.25]}, "large": {"atoms": 240, "nearest_image_Å": 16.3}}}, "notes_on_the_results": {"notes_with_values_in_HSE06_unless_they_name_another_method": ["O_F(+2) has more of the host's atoms off their sites than at -1, so its further carriers may be held by the rearranged host as much as by the defect.", "O_F(+1) has more of the host's atoms off their sites than at -1, so its further carriers may be held by the rearranged host as much as by the defect.", "In HSE06 the host traps a hole by itself, 0.40 eV from the band's edge, so a further one that a defect holds no more than 0.05 eV deeper isn't counted."]}, "run_times": ["search of many r²SCAN relaxations, four at a time, in the small cell, 8 runs (72 atoms): 579 to 2,006 s each on 16 vCPUs (AMD EPYC).", "r²SCAN relaxation, in the main cell, 44 runs: 34 to 191 s each on 8 vCPUs (AMD EPYC, Intel Xeon).", "HSE06 band edges, in the primitive cell (3 atoms): 7 s on 32 vCPUs (AMD EPYC).", "r²SCAN band edges, in the primitive cell, 2 runs (3 atoms): 5 to 17 s each on 32 vCPUs (AMD EPYC).", "HSE06 relaxation, in the main cell, 15 runs: 5 to 15 s each on one H100.", "r²SCAN relaxation, in the large cell, 5 runs: 4 to 7 s each on one H100.", "PBE0 relaxation, in the main cell, 5 runs: 5 to 7 s each on one H100.", "PBE0 band edges, in the primitive cell (3 atoms): 6 s on 32 vCPUs (AMD EPYC)."]}